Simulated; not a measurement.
{"formula": "Zr(HPO3)2", "space_group": "P-3", "property": "lattice thermal conductivity", "of": {"temperature_K": 600}, "method": {"name": "the phonons' Boltzmann equation with three-phonon, four-phonon and isotope scattering, and wave-like tunnelling between branches, on forces from r²SCAN+rVV10", "program": "The DFT code, phono3py 4.13 and FourPhonon 1.3, with our own scripts for the force constants", "known_error": "In our tests near 300 K, some in PBEsol, crystals that were too anharmonic for this method or had imaginary modes came out at 0.3 to 4 times the measured value."}, "notes": ["Wavevectors q are in the reciprocal axes of the conventional cell.", "The remaining notes are on the crystal's structure and ground state.", "The gap in r²SCAN+rVV10 is typically 20 to 30% too narrow, by our tests."], "caution": "Some of these results are doubtful; see the notes after them.", "values": {"conductivity_W_per_m_K": null}, "structure": {"cell": {"a": 5.433, "c": 5.295}, "sites": [["Zr", "1a", 0, 0, 0], ["H", "2d", "1/3", "2/3", 0.4294], ["P", "2d", "1/3", "2/3", 0.6927], ["O", "6g", 0.1452, 0.3597, 0.7771]], "relaxed_in": "r²SCAN+rVV10", "starting_structure": "a calculated one from the Materials Project"}, "ground_state": {"method": "r²SCAN+rVV10", "program": "dft", "energy_above_hull_meV_per_atom": 0, "magnetic_order": "none"}, "notes_on_the_results": {"notes": ["The conductivity isn't settled, since the calculation gives its phonons a mean width of 26.7% of their frequencies, counting none as over 100%, which is too wide for the method, whose limit is 8%. That width may be the method's error, since the crystal has stiff bonds, with phonons up to 2543 cm⁻¹, and where such bonds swing, as in a molecular ion, this method can overstate four-phonon scattering. Without four-phonon scattering, whose calculated rates are unsure once they are so high, the mean width would be 5.5%. The fitted force constants give no imaginary phonon.", "Much of the heat would pass by tunnelling between modes, which this method overestimates in a crystal of weakly bound layers, chains or molecules. The solution itself came to 1.34 W/(m K), as a mean over directions. That and the figures below may be far off, and count as no values. In our tests, crystals that were too anharmonic mostly came out at 0.4 to 0.9 times their measured conductivities, but CuI at 4 times. The force constants were fitted to the forces in 128 randomly displaced supercells, with Born charges found by perturbation theory with r²SCAN.", "By direction, the solution came to 1.34 W/(m K) in the plane of a and b, and 1.34 along c. The lowest isn't settled, since much of it is tunnelling between modes, which this method overestimates across weakly bound layers or chains.", "The heat capacity is 2.67 MJ/(m³ K). In displacements as large as classical thermal motion's, the cubic forces are 20% of the harmonic ones. The strongest bonds set that figure, which says little of a loosely held atom. Over all the modes, most of which carry little heat, the phonons' widths are on average 26.7% of their frequencies, and would be 5.5% without four-phonon scattering. Four-phonon collisions make 64% of the scattering of those that carry the heat.", "Half of the heat is carried by phonons below 139 cm⁻¹, and nine tenths below 540, in a spectrum that reaches 2543 and whose widest gap runs from 1256 to 2538. Half is carried by free paths of over 0.38 nm, in modes that hold 7.1% of the heat capacity. Half is carried by phonons that are faster than 2.4 km/s, and half by those that live longer than 0.19 ps. These medians follow whichever modes still carry the heat, so more scattering can raise them.", "By frequency, in steps of 200 cm⁻¹ from zero, the shares of the heat are 60, 20, 13, 0, 0 and 4%, with 3% above 1200. By branch, counted from the lowest at each wavevector, the first 6 carry 7, 19, 8, 7, 4 and 12%, and the other 27 together 43%.", "These are the 8 modes with the largest shares of the heat on this mesh of 891 wavevectors, each with its number of equivalent wavevectors, its frequency, speed and lifetime, and their joint share: branch 2 at q = (1/9, 0, 0), ×6, 35 cm⁻¹, 4.2 km/s, 2.4 ps, 6.9%; branch 2 at q = (1/9, 0, 1/11), ×6, 31 cm⁻¹, 3.7 km/s, 1.9 ps, 3.4%; branch 2 at q = (0, 1/9, 1/11), ×6, 42 cm⁻¹, 4.2 km/s, 0.53 ps, 1.2%; branch 2 at q = (0, 0, 1/11), ×2, 14 cm⁻¹, 2.5 km/s, 4.0 ps, 1.0%; branch 1 at q = (0, 0, 1/11), ×2, 14 cm⁻¹, 2.5 km/s, 4.0 ps, 1.0%; branch 1 at q = (0, 1/9, 2/11), ×6, 29 cm⁻¹, 2.4 km/s, 1.6 ps, 0.9%; branch 3 at q = (0, 1/9, 1/11), ×6, 44 cm⁻¹, 4.9 km/s, 0.24 ps, 0.8%; branch 3 at q = (1/9, 0, 0), ×6, 44 cm⁻¹, 4.4 km/s, 0.19 ps, 0.6%. The modes nearest Γ also stand for the longer waves that the mesh misses, so their shares, and those of the lowest frequencies, depend on the mesh. The four-phonon rates are sampled at random, so the lifetime and share of a mode that is scattered mostly that way can be far off.", "It would be 92% higher without four-phonon scattering, the same with one isotope of each element, and the same by relaxation times, which treat every collision as resisting the flow. Tunnelling between modes gives 81% of it, or 1.1 W/(m K), which is left out of the shares of the heat above. In grains of 100 nm, whose walls scatter every phonon, it is 1.33 W/(m K), or 99% as much. That includes 1.1 W/(m K) of tunnelling, which was calculated again with the walls' scattering added to the modes' widths. Of the heat in those grains, tunnelling aside, half is carried below 142 cm⁻¹ and nine tenths below 541, and the lowest three branches carry 34%. Tunnelling isn't calculated again for the mean values without four-phonon scattering and with one isotope of each element, but is held at 1.1 W/(m K).", "By the fitted force constants, the lowest optical mode at Γ is 52 cm⁻¹, with 92% of its kinetic energy on O; and the lowest mode of the waves that double the cell, at M, is 46 cm⁻¹, moving the atoms mostly along c, with 48% of its kinetic energy on O and 40% on Zr. A mode can be low because its atoms are heavy, so these shares needn't show which atom is held most loosely.", "At 600 K its phonons are strongly damped. Heat then also shifts their frequencies, which is left out, and can change the value by a third or more. The widths and the four-phonon share may be too high, and the conductivity too low, since the crystal has stiff bonds, with phonons up to 2543 cm⁻¹, and where such bonds swing, as in a molecular ion, this method can overstate four-phonon scattering. Hydrogen's zero-point motion is large, and its effect on the force constants is left out. In our test, r²SCAN gave LiH 1.5 times its measured conductivity, and NaH 3 times a pressed pellet's.", "A separate calculation of its harmonic spectrum, by frozen waves, found no imaginary mode at its own wavevectors."]}, "run_times": {"this_property": ["Drawing of randomly displaced supercells: 2 s on 4 vCPUs (AMD EPYC).", "r²SCAN+rVV10 single point, 94 runs: from 6 s (55 atoms, 6 k-points) to 16 s (55 atoms, 2×2×2 k-mesh) on 16 vCPUs, summing to 12 min.", "r²SCAN+rVV10 single point, 38 runs: from 8 s (33 atoms, 9 k-points) to 15 s (33 atoms, 12 k-points) on 4 vCPUs (AMD EPYC), summing to 7.5 min.", "r²SCAN DFPT permittivity and Born charges with their ground state (11 atoms, 81 k-points, further k-points of its own for the field's response): 9 s on 16 vCPUs (AMD EPYC).", "phono3py and FourPhonon, phonon Boltzmann transport with three-phonon scattering and randomly sampled four-phonon processes, after a fit of force constants to given forces (11 atoms, 891 three-phonon q-points): 5.8 min on 16 vCPUs (Intel Xeon).", "Together these used 5.3 vCPU-hours."]}}